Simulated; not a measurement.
{"formula": "C14H18N2Ni2O14", "space_group": "P-1", "property": "effective masses", "method": {"name": "r²SCAN+U+rVV10 without spin–orbit coupling or phonons, as the bare bands' conductivity masses, averaged over each edge's carriers at 300 K", "program": "The DFT code and BoltzTraP2 26.3.1"}, "notes": ["A carrier's mass is the harmonic mean over directions.", "The distance to the next band is the least at one k-point, among the states within 0.1 eV of the edge.", "The moments are held in their order, which a real crystal may have lost at 300 K. Another order, even of nearly the same energy, can halve or double a heavy mass.", "Values are capped at 50 mₑ. A heavier mass is only rough, and the interpolation's noise can make it far too light.", "These masses can depend strongly on the U, and with the same U two codes differed by a quarter in one of our tests. Real carriers in such a crystal may hop as small polarons, which are left out.", "Coordinates of k are in the reciprocal axes of the conventional cell.", "The remaining notes are on the crystal's structure and ground state.", "In our tests on oxides of divalent Mn or Ni, the gap in r²SCAN with a U was mostly too narrow, by up to 1.8 eV.", "r²SCAN+U+rVV10 can choose the wrong magnetic order, or give one to a crystal that really has none."], "caution": "Some of these results are doubtful; see the notes after them.", "values": {"electron_mass_mₑ": "over 50", "electron_masses_by_direction_mₑ": {"at 17° from [111]": "over 50", "at 17° from [10−1]": "over 50", "at 2° from [1−11]": "over 50"}, "electron_mass_within_layers_mₑ": "over 50", "electron_density_of_states_mass_mₑ": 16, "effective_density_of_conduction_states_at_300_K_per_cm3": 1.6e+21, "conduction_bottom_at": "zone-boundary point k = (0, 0.5, −0.5)", "distance_to_the_next_conduction_band_of_its_spin_eV": 0.45, "hole_mass_mₑ": 15, "hole_masses_by_direction_mₑ": {"at 8° from a": 8.5, "at 14° from the normal to the ac plane": 20, "at 3° from the normal to the ab plane": 37}, "hole_mass_within_layers_mₑ": 13, "hole_density_of_states_mass_mₑ": 7.8, "effective_density_of_valence_states_at_300_K_per_cm3": 5.5e+20, "valence_top_at": "zone-boundary point k = (0, 0.5, −0.5)", "distance_to_the_next_valence_band_of_its_spin_eV": 0.16}, "structure": {"cell": {"a": 7.171, "b": 7.906, "c": 9.242, "alpha": 97.19, "beta": 101.98, "gamma": 115.99}, "sites": [["N", "2i", 0.1719, 0.0687, 0.44], ["H", "2i", 0.0025, 0.1868, 0.7293], ["H", "2i", 0.1885, 0.0228, 0.8951], ["H", "2i", 0.2263, 0.6956, 0.5318], ["H", "2i", 0.3165, 0.315, 0.6188], ["H", "2i", 0.3183, 0.5952, 0.4225], ["H", "2i", 0.3356, 0.4921, 0.985], ["H", "2i", 0.3861, 0.8516, 0.3397], ["H", "2i", 0.4197, 0.1674, 1.0011], ["H", "2i", 0.5011, 0.9236, 0.2113], ["Ni", "2i", 0.3967, 0.1798, 0.3251], ["C", "2i", 0.0019, 0.1046, 0.6261], ["C", "2i", 0.0897, 0.4183, 0.0998], ["C", "2i", 0.1015, 0.5789, 0.8928], ["C", "2i", 0.1747, 0.1742, 0.5658], ["C", "2i", 0.1891, 0.4965, 0.9928], ["C", "2i", 0.1892, 0.3241, 0.1968], ["C", "2i", 0.2095, 0.6597, 0.7769], ["O", "2i", 0.0983, 0.6737, 0.6601], ["O", "2i", 0.1329, 0.148, 0.1476], ["O", "2i", 0.3368, 0.1021, 0.8943], ["O", "2i", 0.3426, 0.424, 0.3194], ["O", "2i", 0.3449, 0.721, 0.4825], ["O", "2i", 0.391, 0.9235, 0.2603], ["O", "2i", 0.4096, 0.7054, 0.806]], "relaxed_in": "r²SCAN+U+rVV10 (U = 2.4 eV on Ni)", "starting_structure": "a measured one from the Crystallography Open Database"}, "ground_state": {"method": "r²SCAN+U+rVV10", "program": "dft", "energy_above_hull_meV_per_atom": 135, "magnetic_order": "antiferromagnetic"}, "notes_on_the_results": {"notes": ["Electrons, whose edge lies at the zone-boundary point k = (0, 0.5, −0.5): 53 mₑ at 17° from [111], 80 at 17° from [10−1] and 220 at 2° from [1−11], with a harmonic mean of 84. Within the layers the mass runs from 80 mₑ at 23° from [10−1] to 220 along [1−11], with a harmonic mean of 120. Their density-of-states mass, with all bands and valleys, is 15.8 mₑ. At the edge's own wavevector, the next band of its spin lies 0.51 eV higher. Among the states within 0.1 eV of the edge, that vertical distance falls to about 0.45 eV."], "on_the_method": {"known_error": "We have no test on magnets or on bands as narrow as its electrons' and holes', whose masses depend strongly on the functional and the U, and whose real carriers often hop as small polarons."}}, "run_times": {"this_property": ["r²SCAN+U+rVV10 single point with band energies, 4 runs (50 atoms, 100 k-points, spin-polarised): from 2.3 min (bands at 62 k-points) to 11 min (bands at 320 k-points) on 16 vCPUs (Intel Xeon), summing to 23 min.", "BoltzTraP2, band interpolation and Boltzmann transport (50 atoms, 8 bands, 88 irreducible k-points): 3 s on 4 vCPUs (AMD EPYC).", "Together these used 6.3 vCPU-hours."]}}